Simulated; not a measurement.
{"formula": "Ca5MgTe6", "space_group": "C2/m", "property": "refractive index and optical absorption", "method": {"name": "r²SCAN with spin–orbit coupling, by independent particles, with the shift that would give HSE06's gap without the coupling, and without excitons, local fields or phonons", "program": "dft", "known_error": "In our tests it missed 15 measured gaps of compounds of Tl, Pb or Bi by 0.4 eV on average, mostly too low, and eight refractive indices were 4% too high."}, "notes": ["Each transition is smeared by 0.1 eV, which limits how well an onset is placed.", "The onsets share the error of HSE06's gap. In our tests on 150 semiconductors to which it gave 1 to 4 eV, HSE06 missed the measured gap by 0.3 eV on average, and was up to about 1 eV too narrow in ionic ones.", "The remaining notes are on the crystal's structure and ground state.", "The gap in r²SCAN+rVV10 is typically 20 to 30% too narrow, by our tests.", "With spin–orbit coupling a gap in r²SCAN+rVV10 is usually too narrow, so it needn't be nearer the real one than the gap without."], "values": {"refractive_index_at_long_wavelengths": 2.49, "electronic_permittivity": 6.21, "refractive_index_at_589_nm": 2.7, "birefringence_at_long_wavelengths": 0.001, "birefringence_at_589_nm": 0.003, "abbe_number": null, "onset_of_direct_absorption_at_1_per_μm_eV": 2.82, "onset_above_band_gap_eV": 0.72, "onset_of_direct_absorption_at_10_per_μm_eV": 3.38, "direct_absorption_at_589_nm_per_μm": 0, "efficiency_of_an_ideal_solar_cell_0.5_μm_thick_by_direct_absorption_percent": 4.7}, "structure": {"cell": {"a": 7.693, "b": 13.328, "c": 7.691, "beta": 109.49}, "sites": [["Ca", "2a", 0, 0, 0], ["Ca", "4g", 0, 0.3307, 0], ["Ca", "4h", 0, 0.166, 0.5], ["Mg", "2d", 0, 0.5, 0.5], ["Te", "4i", 0.2592, 0, 0.7438], ["Te", "8j", 0.2425, 0.3384, 0.7435]], "relaxed_in": "r²SCAN+rVV10", "starting_structure": "a calculated one from the Alexandria database"}, "ground_state": {"method": "r²SCAN+rVV10", "program": "dft", "energy_above_hull_meV_per_atom": 21, "magnetic_order": "none"}, "notes_on_the_results": {"notes": ["Every transition is moved up by 0.29 eV, which without the coupling would make the least direct gap 2.93 eV, as in HSE06. The coupling narrows r²SCAN's least direct gap by 0.20 eV, to 2.44 eV, which the shift makes 2.73 eV. It narrows r²SCAN's band gap by 0.27 eV, and the same change turns the 2.37 eV in HSE06 into 2.10 eV.", "The polarisations' onsets lie close together: their spread, from where one reaches 1 per μm to where all do, is 0.07 eV.", "Up to 10 eV, the mean ε₂, smoothed, has a peak of 11 at 5.9 eV.", "The mean index rises by 0.1940 from 656 to 486 nm, for an Abbe number of 8.8, which doesn't count, since the crystal absorbs at or near those wavelengths.", "Sunlight (AM1.5G) offers 12.5 mA/cm² above the band gap of 2.10 eV, of which a film 500 nm thick on a mirror, with no reflection at its front, absorbs 2.9 by direct transitions. With only the radiative loss of a perfect absorber with that gap, a film's efficiency would be 4.7%. With so indirect a gap a real film also absorbs with a phonon's help, as silicon does, and could be far more efficient.", "Without the coupling, by the same functional and shift, absorption would reach 1 per μm at 3.04 eV, which is 0.67 eV above its band gap of 2.37 eV; the index at 589 nm would be 2.68; a film's efficiency would be 3.2%."]}, "run_times": {"this_property": ["r²SCAN single point, 2 runs (12 atoms): 12 s (3×3×3 k-mesh) and 20 s (5×5×5 k-mesh) on 4 vCPUs (AMD EPYC).", "r²SCAN single point with band energies (12 atoms, 3×3×3 k-mesh, bands at 73 k-points): 13 s on 16 vCPUs (AMD EPYC).", "r²SCAN single point with band energies, 2 runs (12 atoms, 3×3×3 k-mesh): 17 s (bands at 23 k-points) and 18 s (bands at 32 k-points) on 4 vCPUs (AMD EPYC).", "HSE06 single point with band energies, 2 runs (12 atoms, 3×3×3 k-mesh): 27 s (bands at 3 k-points) and 32 s (bands at 1 k-point) on 16 vCPUs (AMD EPYC).", "r²SCAN+SOC single point with band energies (12 atoms, 3×3×3 k-mesh, with a search for the band edges over many further k-points): 14 s on 16 vCPUs (AMD EPYC).", "r²SCAN+SOC single point with independent-particle optics (12 atoms, 100 k-points, 800-point k-mesh for the optics, 180 empty bands): 28 min on 32 vCPUs (AMD EPYC).", "r²SCAN single point with independent-particle optics (12 atoms, 100 k-points, 800-point k-mesh for the optics, 90 empty bands): 4.6 min on 16 vCPUs (AMD EPYC).", "r²SCAN single point with independent-particle optics (12 atoms, 60 k-points, 90 empty bands): 15 min on 4 vCPUs (AMD EPYC).", "Together these used 18 vCPU-hours."]}}